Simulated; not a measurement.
{"formula": "CaAu2O4", "space_group": "I4_1/a", "property": "point defect", "of": {"defect": "Y on Ca's site"}, "method": {"name": "HSE06 supercell at one k-point, with the atoms held where r²SCAN left them after a search in PBEsol, and corrected for its size", "program": "VASP 6.6.1, with our DFT code for the band gap and the permittivities, and pydefect 0.10.1 for the correction", "known_error": "Twenty donors' levels were 0.13 eV from measured ones on average, but the eight deeper than 0.1 eV were 0.3 off and the worst 1.2."}, "notes": ["Charges from +1 to −1 were calculated, in a supercell of 70 atoms whose images lie 10.1 Å apart. There, at one mean-value k-point, away from Γ, VASP relaxed eight defect structures with PBEsol, and then, with r²SCAN, the best at each charge that the defect held. A relaxation stops, often at its first step in the second functional, once it is predicted to gain under 4 meV more in the first or 8 meV in the second, and that gain is counted. One that runs out of steps may have up to 50 meV left. The size correction (after Kumagai and Oba) uses a static permittivity of 9.5 to 11.8 by axis.", "Only the nearest neighbours are listed, so longer bonds may be left out.", "The remaining notes are on the crystal's structure and ground state.", "The measured crystal that matches it was made under high pressure, and may be only metastable at normal pressure.", "In our tests on compounds of Rh, Ir, Pd, Pt or Au with oxygen or a halogen, the gap in r²SCAN was typically 30 to 50% narrower than HSE06's, which may itself be too wide.", "With spin–orbit coupling a gap in r²SCAN is usually too narrow, so it needn't be nearer the real one than the gap without."], "caution": "Some of these results are doubtful; see the notes after them.", "values": {"host_band_gap_eV": 3.35, "stable_charges": [1, 0], "further_charges_may_be_stable": true, "transition_levels": [{"charges": "+1/0", "above_valence_band_eV": 2.91, "below_conduction_band_eV": 0.44}]}, "structure": {"origin_choice": 2, "cell": {"a": 6.012, "c": 10.07}, "sites": [["Ca", "4a", 0, 0.25, 0.125], ["Au", "8d", 0, 0, 0.5], ["O", "16f", 0.1564, 0.0445, 0.3256]], "relaxed_in": "r²SCAN", "starting_structure": "a measured one from the Crystallography Open Database"}, "ground_state": {"method": "r²SCAN", "program": "our DFT code", "energy_above_hull_meV_per_atom": 0, "magnetic_order": "none"}, "notes_on_the_results": {"notes": ["VASP then ran HSE06 on two of the defect's structures and on the perfect cell, with the atoms held. Those are the states that were stable in r²SCAN or might become so, and the hybrid hasn't tested any other charge. The valence-band top is the perfect cell's highest level, moved by r²SCAN's step from its k-point to the true top, and the gap of 3.4 eV is HSE06's by our DFT code. These values leave out spin–orbit coupling, which narrows the ground state's gap by 0.15 eV.", "As the Fermi level rises through the gap, the defect's charge goes from +1 to 0. (+1/0) lies 2.91 eV above the valence-band top and 0.44 eV below the conduction-band bottom. No negative state was found to be stable in the gap (but no starting structure put a second electron into the first one's distortion).", "Counting from the valence-band top, the study from r²SCAN's energies, in the same gap, has (+1/0) at 2.72 eV. That study's energy at a charge of 0 isn't plain r²SCAN's, whose self-interaction tends to spread a carrier. The trapped electron's energy is taken from its orbital, as calculated in the same structure without that carrier. Not all of that study's levels are settled.", "At a charge of +1, it has 8 O at 2.37 to 2.48 Å, where Ca had 8 O at 2.46 to 2.55 Å. At a charge of 0, with one unpaired electron and 50% of the atoms' spin on one Au, it has 8 O at 2.30 to 2.52 Å, where Ca had 8 O at 2.46 to 2.55 Å.", "With self-interaction taken out, the study in r²SCAN traps an electron 0.63 eV from the conduction-band bottom, at a charge of 0. Methods can differ by half an eV or more on such a carrier, even on one structure.", "At a charge of −1 the extra electrons spread widely from each of the search's usual starting structures that settled in PBEsol, whose conduction band lies too low. So four distorted starting structures were relaxed again at a k-point where that band lies 0.21 eV higher. None gave a settled structure with those electrons localised in the gap. A DX centre isn't ruled out.", "HSE06 often makes so wide a gap too narrow, by a few tenths of an eV or, in the widest, by over 2 eV, so levels may lie further from one edge or both than is given, and one just inside the true gap may be missed."]}, "run_times": {"this_property": ["Our DFT code, r²SCAN single point (14 atoms, 4×4×4 k-mesh): 8 s on 4 vCPUs (AMD EPYC).", "Our DFT code, HSE06 single point with band energies (14 atoms, 4×4×4 k-mesh, bands at 1 k-point): 33 s on 16 vCPUs (AMD EPYC).", "Our DFT code, r²SCAN single point with band energies (14 atoms, 5×5×5 k-mesh, bands at 4 k-points): 9 s on 4 vCPUs (AMD EPYC).", "Our DFT code, r²SCAN DFPT Γ-point phonons, permittivity and Born charges with their ground state (14 atoms, 75 k-points, further k-points of its own for the field's response): 26 s on 16 vCPUs (AMD EPYC).", "pydefect, finite-size charge corrections, 15 runs: 2 to 4 s each on 4 vCPUs, summing to 36 s.", "Its runs, timed or not, include those on the perfect crystal, and the semilocal search for the defect's structures."]}}